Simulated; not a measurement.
{"formula": "Cs2LiCdBr5", "space_group": "Cmc2_1", "property": "band gap", "method": {"name": "HSE06, without phonons or spin–orbit coupling, but for the values that name the coupling", "program": "dft"}, "values": {"band_gap_eV": 4.13, "gap_type": "direct", "valence_top_at": "Γ", "conduction_bottom_at": "Γ", "least_direct_gap_eV": 4.13, "band_gap_with_spin_orbit_eV": 4.04}, "structure": {"cell": {"a": 4.354, "b": 20.413, "c": 14.1}, "sites": [["Cs", "4a", 0, 0.1103, 0], ["Cs", "4a", 0, 0.1303, 0.3853], ["Li", "4a", 0, 0.4282, 0.2423], ["Cd", "4a", 0, 0.2094, 0.6716], ["Br", "4a", 0, 0.0751, 0.6478], ["Br", "4a", 0, 0.2833, 0.0426], ["Br", "4a", 0, 0.3081, 0.3079], ["Br", "4a", 0, 0.3389, 0.6905], ["Br", "4a", 0, 0.4969, 0.3828]], "relaxed_in": "r²SCAN+rVV10", "starting_structure": "a calculated one from the Alexandria database"}, "ground_state": {"method": "r²SCAN+rVV10", "program": "dft", "energy_above_hull_meV_per_atom": 32, "band_gap_eV": 3.41, "magnetic_order": "none"}, "notes_on_the_results": {"notes": ["The gap with spin–orbit coupling is HSE06's, less the 0.09 eV that the coupling takes from the gap in r²SCAN on this structure."], "on_the_method": {"known_error": "In our tests on ten ionic halides to which it gave 4 to 6 eV, HSE06 was 1.1 to 2.6 eV narrower than the measured band gap."}}, "run_times": {"this_property": ["HSE06 single point with band energies (18 atoms, 10 k-points, bands at 4 k-points): 33 s on 16 vCPUs (Intel Xeon).", "r²SCAN single point (18 atoms, 20 k-points): 30 s on 4 vCPUs (Intel Xeon).", "r²SCAN single point (18 atoms, 81 k-points): 7 s on 16 vCPUs (AMD EPYC).", "r²SCAN single point with band energies (18 atoms, 20 k-points, bands at 26 k-points): 18 s on 16 vCPUs (Intel Xeon).", "r²SCAN single point with band energies (18 atoms, 20 k-points, bands at 9 k-points): 32 s on 4 vCPUs (Intel Xeon).", "r²SCAN+SOC single point with band energies (18 atoms, 20 k-points, with a search for the band edges over many further k-points): 3.2 min on 16 vCPUs (Intel Xeon).", "Together these used 71 vCPU-minutes.", "Of these, the runs added for a study of the band edges with spin–orbit coupling (methods run: r²SCAN, r²SCAN+SOC) used 62 vCPU-minutes.", "A calculation may also rest on runs that weren't added for it."]}}